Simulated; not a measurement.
{"material": "amorphous SiO₂/largely crystalline HfO₂ with an oxide layer of 50% Mg and 50% Y", "family": "dipole layers between amorphous silica and largely crystalline hafnia", "design": {"dopant": "Mg", "codopant": "Y", "share": 50}, "added_cations_1e14_per_cm2": {"Mg": 3.63, "Y": 3.63}, "method": "Learned potentials made this structure. NEP89 quenched the two films, and PET-MAD relaxed them, and then, with every mass set to 25 u, melted the middle of the stack at 5000 K, held it at 3200 K for 4.5 ps, cooled it to 1400 K in 9 ps and then to 100 K, and relaxed it. r²SCAN at 500 eV (PAW, Γ point, dipole correction) then relaxed it for up to 12 steps, towards 0.12 eV/Å. Atoms tagged 0 stayed where the potentials put them, and those tagged 2 moved as one body. The undoped stacks' and crystalline oxides' values were calculated beforehand in the DFT code, with the same PAW files. A threshold shift is the vacuum step of a blank, which is the same stack with a layer of HfO₂, less this stack's.", "check_against_measurements": "This method missed its check: for six elements, differences between mean shifts were 0.32 V off, where 0.25 was allowed and predicting no change gives 0.44. That supports a large change's direction, and not its size. The other quantities are unchecked. Measured with Y alone, in other stacks: −0.14 V for 0.1 nm of its oxide, and −0.22 V for 0.7 nm (Zheng et al., IEEE Transactions on Electron Devices, 2022).", "limits": "There is no silicon channel, gate metal or fixed charge, and the layer was put at the interface by hand. The potentials have no explicit long-range electrostatics. PET-MAD's energies favour large dipoles more than r²SCAN's do, so it probably exaggerates differences between layers. The slab's free faces can set its gap. The melt's height is fixed by an assumed volume for each oxide, which the added thickness mostly repeats.", "note": "This is one small glass. Its step scatters from glass to glass by 0.6 to 1.2 V, depending on the layer, so only the mean of many is a prediction. A state's shares are as the DFT code divides it among the atoms, and another division would give other shares.", "zero_of_the_shifts": "The blank only adds HfO₂ to HfO₂, which should shift nothing, yet its vacuum step lies 0.26 ± 0.05 V from that of the stack with no layer, for an unknown cause. So the zero of these shifts is unsure by about that much, and those from the blank were mostly more negative than the measured ones.", "threshold_shift_of_all_cells_V": {"mean": -0.422, "standard_error": 0.072, "cells": 128, "mean_from_the_stack_with_no_layer": -0.158}, "r2SCAN": {"vacuum_step_hafnia_less_silica_eV": -1.309, "slab_gap_eV": 3.435, "highest_filled_state_shares": {"Si": 0.02, "O": 0.95, "Hf": 0.0, "Mg": 0.02, "Y": 0.01}, "lowest_empty_state_shares": {"Si": 0.0, "O": 0.39, "Hf": 0.61, "Mg": 0.0, "Y": 0.0}, "threshold_shift_V": -0.608, "largest_force_left_eV_per_angstrom": 0.115, "dopants": {"Mg": {"effective_coordination_number": 3.75, "oxygen_bond_angstrom": 1.959, "share_of_its_oxygens_on_Si": 0.69, "share_of_its_oxygens_on_Hf": 0.38}, "Y": {"effective_coordination_number": 4.43, "oxygen_bond_angstrom": 2.216, "share_of_its_oxygens_on_Si": 0.5, "share_of_its_oxygens_on_Hf": 0.38}}, "Si_O_Si_bridges": 40, "oxygens_on_one_Si": 15, "O_O_bonds": 0}, "structure_from_the_learned_potentials": {"cell_angstrom": [10.5, 10.5, 29.0], "elements": "Si Si O O Si O Si O O O O O Si O O O Si O O O O Si O O Si O O O O O Si O O O O O O Si O O Si O O O Si O O O O O O Si O Si O O O Si O Si Si O Si Si Si Si Si O Si O Si O O O O Hf O Hf O O Hf O O Hf Hf Hf O Hf Hf O Hf O O O O O O O O Hf Hf O O O Hf Hf O Hf O O O O O Hf O O Hf Hf O O O Hf O O O O O Hf O O O Hf Hf O O O O Hf Hf Hf O O O O O Mg O Y Mg O Y Y O O O Mg O O Y Mg O O", "tags": "111011001010100101001111001110011000111011100111001000000111101000000110222122221111121121111222212122212212221121122211112111211122212211212121111111111111111111", "positions_angstrom": [[9.658, 8.439, 14.853], [9.014, 4.438, 12.909], [7.356, 7.365, 11.285], [8.092, 8.083, 7.929], [0.294, 3.11, 9.174], [6.333, 6.078, 16.077], [3.524, 4.917, 7.955], [3.116, 3.634, 7.01], [2.034, 8.224, 9.471], [4.098, 6.416, 5.463], [4.545, 1.253, 12.348], [0.769, 2.7, 6.034], [0.714, 8.456, 10.422], [2.774, 8.664, 6.433], [2.64, 6.227, 7.596], [7.786, 1.932, 9.848], [5.498, 5.743, 6.095], [0.568, 4.496, 9.827], [1.29, 6.825, 5.507], [4.812, 10.078, 6.027], [3.582, 6.44, 11.624], [4.414, 6.151, 10.325], [10.496, 5.104, 12.968], [4.011, 9.771, 10.812], [6.309, 0.128, 6.221], [5.06, 5.32, 7.602], [4.521, 7.555, 9.411], [0.771, 8.554, 14.606], [3.49, 4.923, 9.578], [6.863, 2.955, 7.664], [2.055, 2.389, 6.99], [5.226, 1.602, 9.674], [4.619, 7.753, 15.682], [10.346, 6.828, 7.848], [1.585, 2.335, 8.548], [8.13, 5.674, 8.942], [0.62, 10.088, 10.324], [8.754, 1.756, 11.156], [6.157, 6.859, 13.577], [6.619, 6.899, 6.039], [1.156, 0.915, 11.02], [2.653, 1.514, 10.644], [8.297, 4.554, 14.313], [3.594, 10.123, 8.462], [2.75, 7.057, 6.202], [8.257, 4.983, 11.55], [5.871, 5.445, 10.378], [8.661, 0.359, 11.85], [6.418, 1.572, 5.462], [9.166, 7.465, 5.607], [10.409, 1.996, 10.457], [3.431, 10.082, 6.856], [10.021, 4.987, 6.097], [7.791, 7.989, 6.322], [2.642, 0.963, 6.492], [6.151, 4.342, 5.488], [6.517, 0.387, 7.806], [5.247, 6.436, 14.865], [9.793, 7.764, 10.02], [3.54, 8.845, 9.536], [4.228, 0.916, 10.79], [9.66, 3.036, 8.017], [7.406, 5.876, 10.554], [9.029, 7.041, 8.768], [10.364, 6.546, 6.237], [6.956, 3.012, 6.031], [6.589, 1.735, 8.692], [8.534, 3.008, 5.635], [9.867, 3.431, 6.442], [1.3, 0.793, 12.606], [7.224, 7.884, 12.861], [7.341, 9.453, 5.769], [5.986, 7.35, 23.532], [8.378, 9.099, 21.525], [3.178, 0.35, 23.479], [5.55, 3.958, 18.366], [5.657, 2.1, 21.721], [9.795, 0.346, 22.01], [5.986, 0.35, 23.532], [3.129, 9.101, 21.522], [0.198, 7.081, 17.788], [4.029, 5.447, 14.662], [1.827, 0.238, 19.694], [3.156, 1.941, 19.432], [0.168, 3.717, 17.75], [7.13, 9.099, 23.109], [1.79, 7.648, 19.141], [8.136, 2.104, 19.29], [4.544, 7.35, 22.005], [4.362, 2.258, 17.868], [3.109, 9.185, 19.369], [6.056, 0.58, 15.191], [3.203, 9.644, 14.245], [5.657, 5.599, 21.72], [3.128, 2.101, 21.523], [0.736, 0.347, 23.535], [3.128, 5.603, 21.523], [6.922, 3.728, 19.868], [8.426, 3.851, 23.484], [8.264, 5.395, 19.47], [1.882, 5.597, 23.11], [5.986, 3.851, 23.534], [0.407, 9.098, 21.722], [1.724, 6.991, 16.458], [7.131, 5.599, 23.11], [1.881, 2.098, 23.11], [1.182, 5.27, 18.639], [7.131, 2.099, 23.11], [0.736, 3.848, 23.538], [3.177, 3.85, 23.478], [6.553, 5.832, 18.621], [4.329, 7.429, 19.809], [8.378, 2.101, 21.526], [5.445, 7.301, 17.622], [0.839, 3.909, 15.986], [3.178, 7.35, 23.481], [9.794, 7.348, 22.01], [4.545, 3.851, 22.006], [4.37, 0.336, 19.863], [9.534, 3.774, 19.808], [6.975, 8.477, 18.073], [2.935, 5.862, 19.386], [0.406, 5.598, 21.723], [1.81, 10.041, 17.109], [7.17, 0.357, 19.08], [9.27, 7.22, 19.753], [0.406, 2.098, 21.725], [2.677, 8.718, 15.921], [4.149, 5.562, 17.858], [9.97, 9.088, 18.096], [0.738, 7.348, 23.535], [1.883, 9.096, 23.109], [9.794, 3.847, 22.011], [6.905, 2.613, 17.644], [8.427, 7.35, 23.485], [8.427, 0.348, 23.483], [4.179, 9.082, 17.646], [8.362, 9.183, 19.321], [4.546, 0.351, 22.007], [0.431, 0.452, 18.254], [5.656, 9.101, 21.719], [9.568, 0.41, 19.894], [8.378, 5.602, 21.525], [9.26, 5.368, 17.638], [1.51, 2.359, 18.409], [4.972, 10.234, 13.731], [9.552, 1.944, 17.753], [1.638, 5.426, 11.462], [2.832, 2.168, 12.82], [9.484, 7.324, 16.048], [5.777, 0.614, 17.33], [1.858, 5.154, 14.67], [9.104, 9.921, 15.167], [8.695, 7.83, 13.62], [8.841, 2.788, 12.436], [8.269, 5.746, 15.794], [2.329, 3.954, 12.901], [4.035, 3.884, 19.87], [7.884, 0.564, 13.932], [1.641, 9.363, 13.114], [1.13, 7.925, 11.864], [6.628, 9.379, 13.052]]}, "structure_after_r2SCAN": {"cell_angstrom": [10.5, 10.5, 29.0], "elements": "Si Si O O Si O Si O O O O O Si O O O Si O O O O Si O O Si O O O O O Si O O O O O O Si O O Si O O O Si O O O O O O Si O Si O O O Si O Si Si O Si Si Si Si Si O Si O Si O O O O Hf O Hf O O Hf O O Hf Hf Hf O Hf Hf O Hf O O O O O O O O Hf Hf O O O Hf Hf O Hf O O O O O Hf O O Hf Hf O O O Hf O O O O O Hf O O O Hf Hf O O O O Hf Hf Hf O O O O O Mg O Y Mg O Y Y O O O Mg O O Y Mg O O", "tags": "111011001010100101001111001110011000111011100111001000000111101000000110222122221111121121111222212122212212221121122211112111211122212211212121111111111111111111", "positions_angstrom": [[9.402, 8.244, 14.746], [8.992, 4.351, 12.822], [7.267, 7.328, 11.106], [8.092, 8.083, 7.929], [0.283, 3.083, 9.172], [6.1, 5.766, 15.785], [3.524, 4.917, 7.955], [3.116, 3.634, 7.01], [2.059, 8.185, 9.468], [4.098, 6.416, 5.463], [4.539, 1.175, 12.31], [0.769, 2.7, 6.034], [0.724, 8.425, 10.391], [2.774, 8.664, 6.433], [2.64, 6.227, 7.596], [7.797, 1.865, 9.816], [5.498, 5.743, 6.095], [0.514, 4.474, 9.824], [1.29, 6.825, 5.507], [4.812, 10.078, 6.027], [3.568, 6.418, 11.603], [4.407, 6.109, 10.313], [10.45, 5.063, 12.973], [4.062, 9.722, 10.788], [6.309, 0.128, 6.221], [5.06, 5.32, 7.602], [4.536, 7.51, 9.389], [0.509, 8.489, 14.567], [3.457, 4.904, 9.569], [6.863, 2.955, 7.664], [2.055, 2.389, 6.99], [5.222, 1.608, 9.656], [4.297, 7.327, 15.357], [10.346, 6.828, 7.848], [1.585, 2.335, 8.548], [8.13, 5.674, 8.942], [0.615, 10.048, 10.261], [8.765, 1.67, 11.112], [6.022, 6.648, 13.338], [6.619, 6.899, 6.039], [1.159, 0.875, 10.952], [2.663, 1.433, 10.59], [8.203, 4.322, 14.186], [3.594, 10.123, 8.462], [2.75, 7.057, 6.202], [8.228, 4.989, 11.519], [5.836, 5.34, 10.344], [8.619, 0.295, 11.85], [6.418, 1.572, 5.462], [9.166, 7.465, 5.607], [10.405, 1.914, 10.388], [3.431, 10.082, 6.856], [10.021, 4.987, 6.097], [7.791, 7.989, 6.322], [2.642, 0.963, 6.492], [6.151, 4.342, 5.488], [6.517, 0.387, 7.806], [5.057, 6.087, 14.536], [9.798, 7.744, 10.013], [3.565, 8.809, 9.518], [4.238, 0.872, 10.744], [9.66, 3.036, 8.017], [7.367, 5.809, 10.476], [9.029, 7.041, 8.768], [10.364, 6.546, 6.237], [6.956, 3.012, 6.031], [6.589, 1.735, 8.692], [8.534, 3.008, 5.635], [9.867, 3.431, 6.442], [1.254, 0.763, 12.54], [7.071, 7.738, 12.691], [7.341, 9.453, 5.769], [5.659, 6.908, 23.2], [8.051, 8.657, 21.192], [2.851, -0.093, 23.147], [5.255, 3.507, 18.048], [5.33, 1.658, 21.388], [9.468, -0.096, 21.678], [5.658, -0.092, 23.2], [2.802, 8.658, 21.19], [-0.058, 6.667, 17.532], [3.944, 4.985, 14.329], [1.488, -0.15, 19.503], [2.842, 1.52, 19.116], [-0.118, 3.278, 17.403], [6.803, 8.657, 22.777], [1.486, 7.182, 18.885], [7.83, 1.674, 18.964], [4.217, 6.908, 21.673], [4.049, 1.828, 17.556], [2.746, 8.787, 19.012], [5.778, 0.264, 15.019], [2.984, 9.465, 14.148], [5.33, 5.157, 21.388], [2.801, 1.658, 21.19], [0.409, -0.096, 23.203], [2.801, 5.161, 21.191], [6.612, 3.288, 19.556], [8.099, 3.408, 23.152], [7.968, 4.953, 19.147], [1.554, 5.154, 22.778], [5.658, 3.408, 23.201], [0.079, 8.656, 21.39], [1.471, 6.599, 16.155], [6.804, 5.157, 22.778], [1.554, 1.655, 22.778], [0.912, 4.82, 18.303], [6.803, 1.656, 22.778], [0.409, 3.405, 23.206], [2.85, 3.407, 23.146], [6.261, 5.375, 18.292], [4.019, 6.993, 19.457], [8.051, 1.658, 21.193], [5.15, 6.862, 17.328], [0.668, 3.412, 15.686], [2.851, 6.908, 23.149], [9.467, 6.905, 21.678], [4.218, 3.408, 21.674], [4.049, -0.102, 19.507], [9.228, 3.338, 19.477], [6.696, 8.014, 17.79], [2.656, 5.413, 19.062], [0.079, 5.155, 21.391], [1.657, 9.514, 17.127], [6.877, -0.086, 18.799], [8.979, 6.772, 19.44], [0.078, 1.656, 21.393], [2.456, 8.354, 15.694], [3.854, 5.11, 17.512], [9.712, 8.672, 17.851], [0.411, 6.905, 23.203], [1.556, 8.654, 22.777], [9.467, 3.405, 21.679], [6.61, 2.169, 17.338], [8.1, 6.908, 23.152], [8.1, -0.094, 23.15], [3.953, 8.647, 17.339], [8.067, 8.742, 19.011], [4.218, -0.091, 21.675], [0.131, 0.042, 18.027], [5.329, 8.658, 21.387], [9.254, -0.001, 19.58], [8.051, 5.159, 21.193], [9.008, 4.964, 17.331], [1.207, 1.919, 18.089], [4.739, 9.984, 13.523], [9.262, 1.522, 17.436], [1.596, 5.421, 11.41], [2.83, 2.076, 12.754], [9.24, 7.036, 15.839], [5.437, 0.143, 17.114], [1.728, 4.797, 14.551], [8.769, 9.676, 15.135], [8.535, 7.685, 13.442], [8.906, 2.764, 12.284], [8.02, 5.499, 15.615], [2.195, 3.806, 12.656], [3.729, 3.452, 19.545], [7.615, 0.362, 13.869], [1.36, 9.364, 13.097], [1.097, 7.899, 11.842], [6.446, 9.21, 12.888]]}, "run_times": ["melt and quench of 2 cells with the learned potential PET-MAD, 64 runs (162 atoms): 3,751 to 5,517 s each on 4 vCPUs (AMD EPYC).", "r²SCAN relaxation, 128 runs (162 atoms): 134 to 1,151 s each on 16 vCPUs (AMD EPYC, Intel Xeon).", "HSE06 single point, 4 runs (162 atoms): 426 to 586 s each on 16 vCPUs (AMD EPYC)."]}